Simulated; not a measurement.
{"formula": "Bi3InMo2O12", "space_group": "C2/c", "property": "point defect", "of": {"defect": "In vacancy"}, "method": {"name": "HSE06 supercell at one k-point, with the atoms held where r²SCAN left them after a search in PBEsol, and corrected for its size", "program": "VASP 6.6.1, with our DFT code for the band gap and the permittivities, and pydefect 0.10.1 for the correction"}, "notes": ["Charges from +3 to −3 were calculated, in a supercell of 72 atoms whose images lie 10.6 Å apart. There, at one mean-value k-point, away from Γ, VASP relaxed 59 defect structures with PBEsol, and then, with r²SCAN, the best at each charge that the defect held. A relaxation stops, often at its first step in the second functional, once it is predicted to gain under 4 meV more in the first or 8 meV in the second, and that gain is counted. One that runs out of steps may have up to 50 meV left. The size correction (after Kumagai and Oba) uses a static permittivity of 21 to 27 by axis.", "At a charge of −1 or above, the vacancy's holes can bond the anions around it in many ways. So further starting structures brought those anions together, or moved one towards the empty site. The most promising new structures, if any, were also relaxed in r²SCAN, and count where it finds them clearly lower. A still lower one isn't ruled out.", "Each charge's spin was chosen at a k-point that splits degenerate levels, and in PBEsol unless another came close there, so a higher one may be the true one. Only the nearest neighbours are listed, so longer bonds may be left out.", "The remaining notes are on the crystal's structure and ground state.", "With spin–orbit coupling a gap in r²SCAN is usually too narrow, so it needn't be nearer the real one than the gap without."], "caution": "Some of these results are doubtful; see the notes after them.", "values": {"host_band_gap_eV": 3.96, "stable_charges": [3, 2, 1, -3], "further_charges_may_be_stable": true, "transition_levels": [{"charges": "+3/+2", "above_valence_band_eV": 0.57, "below_conduction_band_eV": 3.38}, {"charges": "+2/+1", "above_valence_band_eV": 0.65, "below_conduction_band_eV": 3.3}, {"charges": "+1/-3", "above_valence_band_eV": 1.7, "below_conduction_band_eV": 2.26}]}, "structure": {"cell": {"a": 17.058, "b": 11.62, "c": 5.37, "beta": 104.87}, "sites": [["Bi", "4e", 0, 0.1601, 0.25], ["Bi", "8f", 0.1563, 0.3822, 0.4352], ["In", "4e", 0, 0.5937, 0.25], ["Mo", "8f", 0.1683, 0.1276, 0.9274], ["O", "8f", 0.0516, 0.2921, 0.5255], ["O", "8f", 0.0854, 0.477, 0.0869], ["O", "8f", 0.0957, 0.0428, 0.7197], ["O", "8f", 0.1159, 0.2146, 0.118], ["O", "8f", 0.2163, 0.2126, 0.7381], ["O", "8f", 0.2466, 0.045, 0.1326]], "relaxed_in": "r²SCAN", "starting_structure": "a guess, made by putting other elements into another crystal's structure, and relaxing or resizing it with learned potentials"}, "ground_state": {"method": "r²SCAN", "program": "our DFT code", "energy_above_hull_meV_per_atom": 0, "magnetic_order": "none"}, "notes_on_the_results": {"notes": ["VASP then ran HSE06 on seven of the defect's structures and on the perfect cell, with the atoms held. Those are the states that were stable in r²SCAN or might become so. The valence-band top is the perfect cell's highest level, moved by r²SCAN's step from its k-point to the true top, and the gap of 4.0 eV is HSE06's by our DFT code. These values leave out spin–orbit coupling, which narrows the ground state's gap by 0.15 eV.", "A hybrid can put a charge's structures and spins in another order than r²SCAN does, and tends to favour bonds between anions. So any other one that r²SCAN had relaxed was to be repeated too, if by r²SCAN's differences of energy it would come within 0.2 eV of being stable in HSE06, within 0.5 eV at a charge that HSE06 hadn't yet run, or within 0.8 eV where it has more such bonds than r²SCAN's choice. That added four runs, at a charge of +3 and +1. By those, the charge of +3 comes out stable too.", "As the Fermi level rises through the gap, the defect's charge goes from +3 to +2, then +1, then −3. (+3/+2) lies 0.57 eV above the valence-band top and 3.38 eV below the conduction-band bottom. (+2/+1) lies 0.65 eV above the valence-band top and 3.30 eV below the conduction-band bottom. (+1/−3) lies 1.70 eV above the valence-band top and 2.26 eV below the conduction-band bottom. It takes more than one electron at once (negative U), and there the charge 0 lies 0.60 eV higher, −1 lies 0.57 eV higher and −2 lies 0.59 eV higher.", "Counting from the valence-band top, the study from r²SCAN's energies, in the same gap, has (+2/+1) at 0.75 eV; (+1/−3) at 1.58 eV.", "At a charge of −3, its 6 nearest O (at first 2.13 to 2.32 Å away) move by 0.1 to 0.4 Å outwards. At a charge of +1, with two unpaired electrons and 98% of the atoms' spin on two O, one O atom nearby moves 1.1 Å towards the site, and then has 1 O at 1.22 Å, while one other O atom moves 1.0 Å towards the site. At a charge of +2, with one unpaired electron and 90% of the atoms' spin on three O, one O atom nearby moves 2.4 Å, into the empty site, and then has 2 O at 1.37 Å. At a charge of +3, one O atom nearby moves 2.4 Å, into the empty site, and then has 2 O at 1.36 to 1.46 Å, while one other O atom moves 1.4 Å towards the site, and 4 atoms have between them formed 3 O–O bonds of 1.36 to 1.52 Å.", "At a charge of +2, HSE06 leaves a force of 1.6 eV/Å, net of any in the perfect cell, on an atom, so that state might gain up to some tenths of an eV by relaxing.", "The study in r²SCAN has these doubts, which the hybrid hasn't tested. With the Fermi level at the valence-band top, Bi on In's site and a distant vacancy of Bi together cost 0.8 eV less, so there this vacancy may turn into such a pair. With the Fermi level at the valence-band top, Mo on In's site and a distant vacancy of Mo together cost 2.4 eV less, so there this vacancy may turn into such a pair.", "The charge +2 is stable by only 0.04 eV, which is within this method's error, so it may not be stable at all. In such a compound of Bi and Mo, HSE06's gap may be too wide as well as too narrow, and the levels' depths err with it.", "The remaining notes are on the crystal's structure and ground state.", "The ground state's band edges weren't searched for again with spin–orbit coupling, so its gap with that may be too wide.", "Without spin–orbit coupling, a wide gap in r²SCAN of an oxide of Bi is typically within about 10% of the measured edge of absorption."], "on_the_method": {"known_error": "This sort of defect wasn't checked systematically, but donors' levels deeper than 0.1 eV were 0.3 eV from measured ones on average, and anion vacancies' 0.5 eV."}}, "run_times": {"this_property": ["Our DFT code, r²SCAN single point (36 atoms, 24 k-points): 15 s on 4 vCPUs (AMD EPYC).", "Our DFT code, r²SCAN single point (36 atoms, 105 k-points): 13 s on 16 vCPUs (AMD EPYC).", "Our DFT code, HSE06 single point with band energies (36 atoms, 12 k-points, bands at 4 k-points): 4.5 min on 16 vCPUs (Intel Xeon).", "Our DFT code, r²SCAN single point with band energies (36 atoms, 45 k-points, bands at 4 k-points): 21 s on 16 vCPUs (Intel Xeon).", "Our DFT code, r²SCAN DFPT Γ-point phonons, permittivity and Born charges with their ground state (36 atoms, 24 k-points, further k-points of its own for the field's response): 4.0 min on 16 vCPUs (Intel Xeon).", "pydefect, finite-size charge corrections, 86 runs: 2 to 4 s each on 4 vCPUs, summing to 3.9 min.", "Its runs, timed or not, include those on the perfect crystal, and the semilocal search for the defect's structures."]}}